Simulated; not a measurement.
{"formula": "Ti2CrIr", "space_group": "Fm-3m", "property": "magnetic ground state among collinear orders", "method": {"name": "r²SCAN", "program": "dft", "known_error": "On metals of V to Ni other than oxides and halides in our tests, it told rightly whether a magnet has a net moment or is an antiferromagnet in 82 of 96, made strong magnets' net moments 14% too large on average, and gave moments to 13 of 22 that have no magnetic order. Its competing phases and elements may have used any of our builds. Put on one zero, their energies agreed within 0.13 meV per atom in nine of ten, but about one magnetic run in fifty ended in another state."}, "notes": ["The moments are spins alone, and a site's is that within a sphere whose radius is about 0.4 of its atom's shortest bond.", "The values with spin–orbit coupling rest on a further run, with no atom moved and the spins started along c. All the others leave it out.", "Moments that are too large can reverse the polarisation's sign, as they do in iron.", "r²SCAN puts the magnetic metals Cr, Fe and Co too low in energy beside many of their compounds, so one that has been made can seem unstable, most of all where that element is among its competing phases.", "In our tests r²SCAN made most magnetic metals' net moments too large, a few by over half. A weak moment can be several times too large, and even a large one may not be real."], "caution": "Some of these results are doubtful; see the notes after them.", "structure": {"cell": {"a": 6.133}, "sites": [["Ti", "8c", 0.25, 0.25, 0.25], ["Cr", "4a", 0, 0, 0], ["Ir", "4b", 0.5, 0.5, 0.5]], "relaxed_in": "r²SCAN", "starting_structure": "a calculated one from the Open Quantum Materials Database"}, "values": {"magnetic_order": "ferromagnetic", "kind_of_order_is_decided_in_this_method": true, "net_moment_μB_per_formula_unit": 0.84, "magnetisation_T": 0.17, "site_moments_μB": {"Ti": -0.42, "Cr": 1.68, "Ir": 0.12}, "spin_polarisation_at_fermi_level_percent": -77, "with_spin_orbit": {"sizes_of_spin_moments_μB": {"Ti": 0.41, "Cr": 1.66}, "net_spin_moment_μB_per_formula_unit": 0.84}, "without_it_on_the_same_k_points": {"sizes_of_spin_moments_μB": {"Ti": 0.41, "Cr": 1.69}, "net_spin_moment_μB_per_formula_unit": 0.86}, "list_of_orders": [{"order": "parallel spins", "energy_meV_per_magnetic_atom": 0}, {"order": "spins opposed in 1/4 of the Cr–Cr pairs at 4.34 Å and half at 6.13 Å", "energy_meV_per_magnetic_atom": 74}, {"order": "spins opposed in 2/3 of the Cr–Cr pairs at 4.34 Å and none at 6.13 Å (1.2 μB on Cr)", "energy_meV_per_magnetic_atom": 95}, {"order": "spins opposed in 2/3 of the Cr–Cr pairs at 4.34 Å and 1/3 at 6.13 Å (1.2 μB on Cr)", "energy_meV_per_magnetic_atom": 120}]}, "ground_state": {"method": "r²SCAN", "program": "dft", "energy_above_hull_meV_per_atom": 7}, "notes_on_the_results": {"notes": ["By their coarse meshes of k-points, the list's energies can be several meV off.", "The polarisation is averaged over about 0.1 eV, and is negative since it favours the minority spin.", "The opposed moments on Ti are too small to count in the order's name, and over 0.5 μB they would make it ferrimagnetic.", "This is the lowest state found from ten collinear starts. The list's distances and energies, per Cr, are from rougher runs with fewer k-points, on the structure relaxed from parallel spins. With the two compared states relaxed and with the full k-points, the best other state of short period (spins opposed in 2/3 of the pairs at 4.34 Å and none at 6.13 Å) lies 94 meV per Cr higher. An order that turns over less often, as with two layers up and two down, or unevenly, as with one spin in four, lies closer to parallel spins, at +74 meV per Cr in the rougher runs, but isn't counted as the best other state. The list leaves out further states, from +130 up."]}}